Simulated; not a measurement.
{"formula": "CoS2", "space_group": "Pa-3", "property": "vacancy", "of": {"defect": "S vacancy", "charge": 0}, "method": {"name": "r²SCAN supercell, relaxed in a fixed cell", "program": "dft", "known_error": "In 25 pure metals the vacancy's energy was 0.3 eV from the measured one on average and up to 1.1 eV off; no alloy or metallic compound was checked, and of magnetic compounds only two oxides, whose O vacancies were 0.3 and 0.9 eV too high."}, "notes": ["It is in a ferromagnetic supercell of 48 atoms that repeats every 9.6 Å.", "In the compound the chemical potential of S is at most its element's, and wherever it is lower, the vacancy costs less by as much.", "The remaining notes are on the crystal's structure and ground state.", "Without a U, r²SCAN can turn an insulating sulfide or selenide with moments into a metal, as r²SCAN did GaV₄S₈ in our tests, though most such metals had no gap in HSE06 either.", "r²SCAN can give a metal moments that are too large, or that the real one lacks, and can choose the wrong order."], "caution": "The crystal's structure or ground state is in some doubt; see the notes after the results.", "structure": {"cell": {"a": 5.528}, "sites": [["Co", "4a", 0, 0, 0], ["S", "8c", 0.3904, 0.3904, 0.3904]], "relaxed_in": "r²SCAN", "starting_structure": "a measured one from the Crystallography Open Database"}, "values": {"formation_energy_with_its_atom_put_in_its_element_eV": 1.53, "the_same_with_no_atom_moved_eV": 1.82, "element_as": "orthorhombic S₈ (space group Fddd)", "change_of_net_moment_muB": 0.0}, "ground_state": {"method": "r²SCAN", "program": "dft", "energy_above_hull_meV_per_atom": 0, "magnetic_order": "ferromagnetic"}, "notes_on_the_results": {"notes": ["Relaxing moves the nearest atoms: 1 S by 0.19 Å inwards; 3 Co by 0.09 Å outwards.", "A learned potential (PET-OMat) gave DFT its first guess, and found no other low minimum by pushing the atoms around this vacancy.", "The remaining notes are on the crystal's structure and ground state.", "The Co ions lie on a symmetry axis and, by a rough count from the net moment, may have their d level partly filled, and no run started from a Jahn–Teller distortion that alternates from ion to ion. So r²SCAN could have missed a gap that needs such a distortion, or an order of the orbitals or charges."]}, "run_times": {"this_property": ["The learned potential PET-OMat, relaxations of a supercell with a vacancy (47 atoms, 1 defect position): 20 s on 16 vCPUs (AMD EPYC).", "r²SCAN relaxation in a fixed cell, 2 runs (3×3×3 k-mesh, spin-polarised): 32 s (48 atoms, 4 steps) and 35 s (47 atoms, 5 steps) on 16 vCPUs (Intel Xeon).", "r²SCAN single point, 3 runs (spin-polarised): from 14 s (12 atoms, 864 k-points) to 2.0 min (47 atoms, 6×6×6 k-mesh) on 16 vCPUs (Intel Xeon), summing to 2.9 min.", "r²SCAN single point (12 atoms, 108 k-points, spin-polarised): 11 s on 4 vCPUs (Intel Xeon).", "Together these used 70 vCPU-minutes.", "Its runs, timed or not, include those on the perfect crystal, but not any shared ones behind its element's energy."]}}